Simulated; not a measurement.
{"formula": "Y5Sn", "space_group": "Cmmm", "property": "electric field gradients and quadrupole couplings", "method": {"name": "r²SCAN", "program": "dft", "known_error": "In our tests on 74 crystals, none a known magnet or with a U, 83 quadrupole couplings lay typically 10% from the measured ones, but small ones can be far off, and in four salts with nearly degenerate d orbitals Fe's Mössbauer splittings were mostly 1.6 to 3 times too large."}, "notes": ["The gradients are for atoms at rest. Vzz is the tensor's principal value of largest size. A site's number counts its element's sites in the structure's order.", "Spin–orbit coupling is left out, which can move the gradients at and beside Sn. In our tests it moved some heavy elements' by next to nothing, and Bi's in Bi₂Se₃ by over half.", "The gradients are those of the magnetic state, whose order, uneven filling of the orbitals or slight distortion can give a site a gradient or an asymmetry that the structure's symmetry forbids. Where it makes a site's atoms differ, the largest is given."], "caution": "Some of these results are doubtful; see the notes after them.", "values": {"sites": {"Y1": {"Vzz_1e21_V_per_m2": -2.22, "asymmetry": 0.14}, "Y2": {"Vzz_1e21_V_per_m2": 0.83, "asymmetry": 0.41}, "Y3": {"Vzz_1e21_V_per_m2": -1.66, "asymmetry": 0.49}, "Sn": {"Vzz_1e21_V_per_m2": -2.92, "asymmetry": 0.82, "Vzz_axis": "along a"}}}, "structure": {"cell": {"a": 4.865, "b": 15.28, "c": 4.894}, "sites": [["Y", "2a", 0, 0, 0], ["Y", "4i", 0, 0.335, 0], ["Y", "4j", 0, 0.1578, 0.5], ["Sn", "2c", 0.5, 0, 0.5]], "relaxed_in": "r²SCAN", "starting_structure": "a calculated one from the Alexandria database"}, "ground_state": {"method": "r²SCAN", "program": "dft", "energy_above_hull_meV_per_atom": 114, "magnetic_order": "antiferromagnetic", "kind_of_order_is_decided_in_this_method": false}, "notes_on_the_results": {"notes": ["By Löwdin's projections, Sn's p orbital along the axis of Vzz holds 1.11 electrons, and the two across it 1.08 each on average. These counts move charge from anions to cations, so they compare only between sites with like neighbours, and to about 0.03 electron. In our tests an imbalance of under 0.2 electron followed the gradient poorly.", "At Y1, Y2 and Y3, a coarser mesh of k-points may change the gradient by up to a quarter, or by 0.04 × 10²¹ V/m² where it is small.", "Where the asymmetry is near 1, Vzz's sign and axis say little.", "The remaining notes are on the crystal's structure and ground state.", "The magnetic order is undecided, since the lowest states are too close to rank with confidence. DFT often gives a metal weak moments that the real one lacks, so this one's may not be real."]}, "run_times": {"this_property": ["r²SCAN single point with electric field gradients, 2 runs (12 atoms, spin-polarised): 51 s (270 k-points) and 89 s (486 k-points) on 16 vCPUs (AMD EPYC).", "r²SCAN single point (12 atoms, 240 k-points, spin-polarised): 52 s on 16 vCPUs (AMD EPYC).", "Together these used 51 vCPU-minutes."]}}